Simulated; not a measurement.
{"formula": "Ca2Ir7Al12", "space_group": "P-6", "property": "Bader charges", "method": {"name": "r²SCAN, with Bader's analysis of the density", "program": "our DFT code", "known_error": "In our tests on over 100 crystals, our DFT code's and VASP's mean charges of an element differed by 0.01 e in the median, and by about 0.3 e at most, in perchlorates, where our DFT code's match a calculation with all the electrons."}, "notes": ["Sites are numbered by element in the order of the structure's list, and are given only where an element's atoms differ by 0.05 e or more.", "A Bader charge is not an oxidation state: in a salt it's usually smaller, and in an alloy it also counts how the atoms share the space.", "Our own script averages the atoms' charges, and gives any maximum of the density on a bond between two like atoms of a non-metal or metalloid to those atoms.", "Electrons between the atoms, as in an electride, count as an atom's unless the density has a maximum there.", "The values leave out spin–orbit coupling."], "structure": {"cell": {"a": 9.834, "c": 4.079}, "sites": [["Ca", "1a", 0, 0, 0], ["Ca", "1d", "1/3", "2/3", 0.5], ["Ir", "1e", "2/3", "1/3", 0], ["Ir", "3j", 0.0181, 0.4621, 0], ["Ir", "3k", 0.263, 0.2584, 0.5], ["Al", "3j", 0.1645, 0.7664, 0], ["Al", "3j", 0.3794, 0.21, 0], ["Al", "3k", 0.0136, 0.2772, 0.5], ["Al", "3k", 0.5553, 0.4148, 0.5]], "relaxed_in": "r²SCAN", "starting_structure": "a calculated one from the Alexandria database"}, "values": {"mean_charges_e": {"Ca": 1.41, "Ir": -3.73, "Al": 1.94}, "charges_of_unlike_sites_e": {"Ir1": -3.95, "Ir2": -3.34, "Ir3": -4.04, "Al1": 1.81, "Al2": 2.04, "Al3": 1.85, "Al4": 2.05}, "mean_basin_volumes_Å3": {"Ca": 13.4, "Ir": 33.9, "Al": 6.4}}, "ground_state": {"method": "r²SCAN", "program": "our DFT code", "energy_above_hull_meV_per_atom": 56, "magnetic_order": "none"}, "run_times": {"this_property": ["Our DFT code, r²SCAN single point with Bader charges (21 atoms, 300 k-points): 27 s on 16 vCPUs (AMD EPYC)."]}}